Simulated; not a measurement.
{"formula": "Li2TeO3", "space_group": "C2/c", "property": "infrared spectrum", "method": {"name": "r²SCAN+rVV10, from the harmonic vibrations at Γ and the Born charges, with the response to a field in r²SCAN", "program": "dft", "known_error": "In our tests of r²SCAN on 200 measured infrared and Raman lines of 41 crystals, half of the frequencies were within 1.6% and nine in ten within 7%, soft ones worst, but no intensity was compared with a measurement."}, "notes": ["By symmetry, the optical modes are 18Ag + 18Bg, seen in Raman spectra alone; and 17Au + 16Bu, seen in infrared spectra alone.", "Only a few kinds of bond are examined in naming a mode's motion, so it may also stretch others.", "The lines are at their harmonic, transverse frequencies. Stability away from Γ wasn't calculated. Intensities are areas, averaged over directions and for a mole of the formula as it's written. A relative one has the largest as 100, and is null where symmetry forbids the line. Brackets give the direction of the field that is absorbed. Only the main shares of the kinetic energy are given.", "The values leave out spin–orbit coupling.", "The remaining notes are on the crystal's structure and ground state.", "The gap in r²SCAN+rVV10 is typically 20 to 30% too narrow, by our tests."], "caution": "Some of these results are doubtful; see the notes after them.", "values": {"infrared_active_lines": 33, "strongest_line_cm-1": 716, "its_intensity_km_per_mol": 606, "total_intensity_km_per_mol": 2988, "highest_polar_longitudinal_frequency_cm-1": 817, "lines": [{"frequency_cm-1": 45, "symmetry": "Bg", "relative_intensity": null, "raman_active": true, "kinetic_energy": "Te 65%, O 27%", "motion": "shifts TeO₃ groups"}, {"frequency_cm-1": 46, "symmetry": "Ag", "relative_intensity": null, "raman_active": true, "kinetic_energy": "Te 65%, O 27%", "motion": "shifts TeO₃ groups"}, {"frequency_cm-1": 48, "symmetry": "Bg", "relative_intensity": null, "raman_active": true, "kinetic_energy": "Te 68%, O 25%", "motion": "shifts TeO₃ groups"}, {"frequency_cm-1": 76, "symmetry": "Au (∥ b)", "relative_intensity": 0, "raman_active": false, "kinetic_energy": "Te 77%, O 20%", "motion": "shifts TeO₃ groups"}, {"frequency_cm-1": 81, "symmetry": "Bu (⊥ b)", "relative_intensity": 0, "raman_active": false, "kinetic_energy": "Te 69%, O 25%", "motion": "shifts TeO₃ groups"}, {"frequency_cm-1": 90, "symmetry": "Ag", "relative_intensity": null, "raman_active": true, "kinetic_energy": "Te 75%, O 21%", "motion": "shifts TeO₃ groups"}, {"frequency_cm-1": 93, "symmetry": "Bg", "relative_intensity": null, "raman_active": true, "kinetic_energy": "Te 63%, O 30%", "motion": "shifts TeO₃ groups"}, {"frequency_cm-1": 126, "symmetry": "Au (∥ b)", "relative_intensity": 0, "raman_active": false, "kinetic_energy": "Te 79%, O 21%", "motion": "shifts TeO₃ groups"}, {"frequency_cm-1": 127, "symmetry": "Ag", "relative_intensity": null, "raman_active": true, "kinetic_energy": "Te 76%, O 24%", "motion": "shifts TeO₃ groups"}, {"frequency_cm-1": 144, "symmetry": "Bg", "relative_intensity": null, "raman_active": true, "kinetic_energy": "O 68%, Te 18%", "motion": "turns TeO₃ groups"}, {"frequency_cm-1": 147, "symmetry": "Bu (⊥ b)", "relative_intensity": 0, "raman_active": false, "kinetic_energy": "O 73%, Li 16%", "motion": "turns TeO₃ groups"}, {"frequency_cm-1": 175, "symmetry": "Ag", "relative_intensity": null, "raman_active": true, "kinetic_energy": "O 77%, Te 15%", "motion": "turns TeO₃ groups"}, {"frequency_cm-1": 180, "symmetry": "Au (∥ b)", "relative_intensity": 2, "raman_active": false, "kinetic_energy": "O 79%", "motion": "turns TeO₃ groups"}, {"frequency_cm-1": 184, "symmetry": "Ag", "relative_intensity": null, "raman_active": true, "kinetic_energy": "O 83%", "motion": "turns TeO₃ groups"}, {"frequency_cm-1": 193, "symmetry": "Au (∥ b)", "relative_intensity": 1, "raman_active": false, "kinetic_energy": "O 87%", "motion": "turns TeO₃ groups"}, {"frequency_cm-1": 212, "symmetry": "Bu (⊥ b)", "relative_intensity": 13, "raman_active": false, "kinetic_energy": "O 85%", "motion": "turns TeO₃ groups"}, {"frequency_cm-1": 212, "symmetry": "Bg", "relative_intensity": null, "raman_active": true, "kinetic_energy": "O 84%", "motion": "turns TeO₃ groups"}, {"frequency_cm-1": 285, "symmetry": "Bu (⊥ b)", "relative_intensity": 2, "raman_active": false, "kinetic_energy": "O 94%", "motion": "turns TeO₃ groups"}, {"frequency_cm-1": 288, "symmetry": "Bg", "relative_intensity": null, "raman_active": true, "kinetic_energy": "O 95%", "motion": "turns TeO₃ groups"}, {"frequency_cm-1": 302, "symmetry": "Bu (⊥ b)", "relative_intensity": 10, "raman_active": false, "kinetic_energy": "O 63%, Te 21%, Li 15%", "motion": "bends TeO₃ groups"}, {"frequency_cm-1": 307, "symmetry": "Au (∥ b)", "relative_intensity": 0, "raman_active": false, "kinetic_energy": "O 96%", "motion": "turns TeO₃ groups"}, {"frequency_cm-1": 309, "symmetry": "Bg", "relative_intensity": null, "raman_active": true, "kinetic_energy": "O 57%, Li 22%, Te 21%", "motion": "bends TeO₃ groups"}, {"frequency_cm-1": 310, "symmetry": "Ag", "relative_intensity": null, "raman_active": true, "kinetic_energy": "O 97%", "motion": "turns TeO₃ groups"}, {"frequency_cm-1": 313, "symmetry": "Bu (⊥ b)", "relative_intensity": 0, "raman_active": false, "kinetic_energy": "O 63%, Li 31%", "motion": "bends TeO₃ groups"}, {"frequency_cm-1": 314, "symmetry": "Bg", "relative_intensity": null, "raman_active": true, "kinetic_energy": "O 64%, Li 30%", "motion": "bends TeO₃ groups"}, {"frequency_cm-1": 320, "symmetry": "Bg", "relative_intensity": null, "raman_active": true, "kinetic_energy": "O 61%, Li 26%", "motion": "bends TeO₃ groups"}, {"frequency_cm-1": 321, "symmetry": "Bu (⊥ b)", "relative_intensity": 2, "raman_active": false, "kinetic_energy": "O 64%, Li 25%", "motion": "bends TeO₃ groups"}, {"frequency_cm-1": 354, "symmetry": "Ag", "relative_intensity": null, "raman_active": true, "kinetic_energy": "O 67%, Li 24%", "motion": "bends TeO₃ groups"}, {"frequency_cm-1": 354, "symmetry": "Au (∥ b)", "relative_intensity": 0, "raman_active": false, "kinetic_energy": "O 74%, Li 17%", "motion": "bends TeO₃ groups"}, {"frequency_cm-1": 360, "symmetry": "Ag", "relative_intensity": null, "raman_active": true, "kinetic_energy": "O 71%, Li 19%", "motion": "bends TeO₃ groups"}, {"frequency_cm-1": 360, "symmetry": "Au (∥ b)", "relative_intensity": 0, "raman_active": false, "kinetic_energy": "O 66%, Li 24%", "motion": "bends TeO₃ groups"}, {"frequency_cm-1": 365, "symmetry": "Au (∥ b)", "relative_intensity": 3, "raman_active": false, "kinetic_energy": "Li 90%"}, {"frequency_cm-1": 367, "symmetry": "Ag", "relative_intensity": null, "raman_active": true, "kinetic_energy": "Li 81%, O 19%"}, {"frequency_cm-1": 371, "symmetry": "Bg", "relative_intensity": null, "raman_active": true, "kinetic_energy": "Li 80%, O 20%"}, {"frequency_cm-1": 371, "symmetry": "Bu (⊥ b)", "relative_intensity": 0, "raman_active": false, "kinetic_energy": "Li 79%, O 21%"}, {"frequency_cm-1": 374, "symmetry": "Ag", "relative_intensity": null, "raman_active": true, "kinetic_energy": "Li 82%, O 17%"}, {"frequency_cm-1": 377, "symmetry": "Au (∥ b)", "relative_intensity": 0, "raman_active": false, "kinetic_energy": "Li 75%, O 24%"}, {"frequency_cm-1": 405, "symmetry": "Ag", "relative_intensity": null, "raman_active": true, "kinetic_energy": "O 83%", "motion": "bends TeO₃ groups"}, {"frequency_cm-1": 407, "symmetry": "Au (∥ b)", "relative_intensity": 0, "raman_active": false, "kinetic_energy": "O 82%", "motion": "bends TeO₃ groups"}, {"frequency_cm-1": 416, "symmetry": "Bu (⊥ b)", "relative_intensity": 68, "raman_active": false, "kinetic_energy": "Li 68%, O 31%"}, {"frequency_cm-1": 416, "symmetry": "Bg", "relative_intensity": null, "raman_active": true, "kinetic_energy": "Li 69%, O 31%"}, {"frequency_cm-1": 423, "symmetry": "Bg", "relative_intensity": null, "raman_active": true, "kinetic_energy": "Li 81%, O 18%"}, {"frequency_cm-1": 423, "symmetry": "Bu (⊥ b)", "relative_intensity": 1, "raman_active": false, "kinetic_energy": "Li 81%, O 18%"}, {"frequency_cm-1": 428, "symmetry": "Bu (⊥ b)", "relative_intensity": 53, "raman_active": false, "kinetic_energy": "Li 87%"}, {"frequency_cm-1": 460, "symmetry": "Ag", "relative_intensity": null, "raman_active": true, "kinetic_energy": "Li 87%"}, {"frequency_cm-1": 461, "symmetry": "Au (∥ b)", "relative_intensity": 2, "raman_active": false, "kinetic_energy": "Li 88%"}, {"frequency_cm-1": 464, "symmetry": "Bg", "relative_intensity": null, "raman_active": true, "kinetic_energy": "Li 90%"}, {"frequency_cm-1": 466, "symmetry": "Ag", "relative_intensity": null, "raman_active": true, "kinetic_energy": "Li 90%"}, {"frequency_cm-1": 466, "symmetry": "Au (∥ b)", "relative_intensity": 33, "raman_active": false, "kinetic_energy": "Li 90%"}, {"frequency_cm-1": 510, "symmetry": "Bu (⊥ b)", "relative_intensity": 25, "raman_active": false, "kinetic_energy": "Li 85%"}, {"frequency_cm-1": 518, "symmetry": "Ag", "relative_intensity": null, "raman_active": true, "kinetic_energy": "Li 81%, O 19%"}, {"frequency_cm-1": 518, "symmetry": "Au (∥ b)", "relative_intensity": 29, "raman_active": false, "kinetic_energy": "Li 81%, O 19%"}, {"frequency_cm-1": 532, "symmetry": "Bg", "relative_intensity": null, "raman_active": true, "kinetic_energy": "Li 85%"}, {"frequency_cm-1": 533, "symmetry": "Bu (⊥ b)", "relative_intensity": 0, "raman_active": false, "kinetic_energy": "Li 85%"}, {"frequency_cm-1": 554, "symmetry": "Bg", "relative_intensity": null, "raman_active": true, "kinetic_energy": "Li 68%, O 32%"}, {"frequency_cm-1": 562, "symmetry": "Ag", "relative_intensity": null, "raman_active": true, "kinetic_energy": "Li 96%"}, {"frequency_cm-1": 563, "symmetry": "Au (∥ b)", "relative_intensity": 0, "raman_active": false, "kinetic_energy": "Li 96%"}, {"frequency_cm-1": 700, "symmetry": "Bu (⊥ b)", "relative_intensity": 100, "raman_active": false, "kinetic_energy": "O 89%", "motion": "stretches Te–O antisymmetrically"}, {"frequency_cm-1": 706, "symmetry": "Au (∥ b)", "relative_intensity": 4, "raman_active": false, "kinetic_energy": "O 90%", "motion": "stretches Te–O antisymmetrically"}, {"frequency_cm-1": 707, "symmetry": "Bg", "relative_intensity": null, "raman_active": true, "kinetic_energy": "O 90%", "motion": "stretches Te–O antisymmetrically"}, {"frequency_cm-1": 707, "symmetry": "Ag", "relative_intensity": null, "raman_active": true, "kinetic_energy": "O 90%", "motion": "stretches Te–O antisymmetrically"}, {"frequency_cm-1": 716, "symmetry": "Au (∥ b)", "relative_intensity": 100, "raman_active": false, "kinetic_energy": "O 89%", "motion": "stretches Te–O antisymmetrically"}, {"frequency_cm-1": 717, "symmetry": "Ag", "relative_intensity": null, "raman_active": true, "kinetic_energy": "O 89%", "motion": "stretches Te–O antisymmetrically"}, {"frequency_cm-1": 721, "symmetry": "Bu (⊥ b)", "relative_intensity": 1, "raman_active": false, "kinetic_energy": "O 90%", "motion": "stretches Te–O antisymmetrically"}, {"frequency_cm-1": 723, "symmetry": "Bg", "relative_intensity": null, "raman_active": true, "kinetic_energy": "O 90%", "motion": "stretches Te–O antisymmetrically"}, {"frequency_cm-1": 760, "symmetry": "Bu (⊥ b)", "relative_intensity": 39, "raman_active": false, "kinetic_energy": "O 92%", "motion": "stretches Te–O symmetrically"}, {"frequency_cm-1": 796, "symmetry": "Ag", "relative_intensity": null, "raman_active": true, "kinetic_energy": "O 93%", "motion": "stretches Te–O"}, {"frequency_cm-1": 801, "symmetry": "Au (∥ b)", "relative_intensity": 0, "raman_active": false, "kinetic_energy": "O 92%", "motion": "stretches Te–O symmetrically"}, {"frequency_cm-1": 802, "symmetry": "Bg", "relative_intensity": null, "raman_active": true, "kinetic_energy": "O 86%", "motion": "stretches Te–O symmetrically"}]}, "structure": {"cell": {"a": 4.993, "b": 9.501, "c": 13.363, "beta": 95.75}, "sites": [["Li", "8f", 0.2081, 0.2536, 0.3196], ["Li", "8f", 0.2087, 0.0616, 0.8168], ["Te", "8f", 0.2428, 0.4032, 0.9137], ["O", "8f", 0.1321, 0.4054, 0.6076], ["O", "8f", 0.1789, 0.053, 0.6687], ["O", "8f", 0.1824, 0.2449, 0.1712]], "relaxed_in": "r²SCAN+rVV10", "starting_structure": "a calculated one from the Materials Project"}, "ground_state": {"method": "r²SCAN+rVV10", "program": "dft", "energy_above_hull_meV_per_atom": 0, "magnetic_order": "none"}, "notes_on_the_results": {"notes": ["The second strongest line, at 700 cm⁻¹, is 100% as strong as the strongest, so a small error could make them change places.", "The Born charges, as means over directions and each element's atoms, are 1.10 for Li, 2.75 for Te and −1.65 for O. A line's dipole needn't follow from the mean Born charges, since their principal values run from 2.11 to 3.36 for Te and from −2.63 to −0.96 for O."]}, "run_times": {"this_property": ["r²SCAN+rVV10 finite-difference Γ-point phonons with their ground state (24 atoms, 30 k-points): 3.7 min on 16 vCPUs (Intel Xeon).", "r²SCAN DFPT permittivity and Born charges with their ground state (24 atoms, 30 k-points, further k-points of its own for the field's response): 15 s on 16 vCPUs (AMD EPYC).", "Together these used 63 vCPU-minutes."]}}